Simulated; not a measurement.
{"formula": "MoAl12", "space_group": "Im-3", "property": "surface energy and work function", "of": {"face": "(2 1 1)", "terminations": ["2 Al, with Al at 0.22 Å beneath it as cut", "Al, with Al at 0.34 Å, Al at 0.71 Å and Al at 0.95 Å beneath it as cut"]}, "method": {"name": "r²SCAN on a slab", "program": "dft", "known_error": "In our r²SCAN tests, work functions were 0.2 eV too low on average and up to 0.7 (37 faces of 16 crystals), and five elements' mean surface energies within 21% of measurement; compounds' are untested."}, "notes": ["The surface stress is rough: in our test on one face of a metal, it went from 0.8 to 1.9 N/m with the mesh and the thickness.", "The cut breaks 40.3 Al–Al (2.77 to 2.90 Å) and 7.2 Mo–Al (2.71 Å) bonds per nm², for the two new faces together.", "The slab's two sides differ, so its energy and stress are their means, and any pair of numbers is in the order of the terminations.", "The slab is bare and stoichiometric. A learned potential (PET-OMat) chose its cut and starting positions, from which r²SCAN relaxed it, with its middle held. A reconstruction may have been missed, and no other thickness was tried."], "caution": "Some of these results are doubtful; see the notes after them.", "structure": {"cell": {"a": 7.536}, "sites": [["Mo", "2a", 0, 0, 0], ["Al", "24g", 0, 0.1867, 0.3073]], "relaxed_in": "r²SCAN", "starting_structure": "a calculated one from the Materials Project", "slab": {"atoms": 52, "thickness_A": 12.3, "surface_cell": {"a": 6.53, "b": 10.66, "gamma": 90.0}}}, "values": {"mean_surface_energy_J_per_m2": 1.38, "work_function_eV": [4.18, 4.29], "mean_tensile_surface_stress_averaged_over_directions_N_per_m": 0.7, "outer_atoms_move_out_from_slab_middle_A": [{"Al": {"least": -0.17, "greatest": -0.01}}, {"Al": -0.21}]}, "ground_state": {"method": "r²SCAN", "program": "dft", "energy_above_hull_meV_per_atom": 15, "magnetic_order": "none"}, "notes_on_the_results": {"notes": ["Relaxing forms new Al–Al bonds of 2.71 Å in place of severed ones.", "It moves Al atoms by up to 1.4 Å, so the values are of a face that has rearranged, and may no longer end as it was cut.", "Another cut of this face gives 1.29 J/m²."]}, "run_times": {"this_property": ["The learned potential PET-OMat, first guess at the structure, which DFT may not use (13 atoms): 9 s on 4 vCPUs (Intel Xeon).", "The learned potential PET-OMat, screening and relaxations of candidate slabs, 4 runs: from 31 s (at most 112 atoms, 1 face) to 2.4 min (at most 112 atoms, 8 faces) on 16 vCPUs (Intel Xeon), summing to 4.9 min.", "r²SCAN relaxation in a fixed cell, 5 runs (cell with vacuum): from 24 s (26 atoms, 36 k-points, 5 steps) to 11 min (52 atoms, 24 k-points, 16 steps) on 16 vCPUs, summing to 17 min.", "r²SCAN single point, 8 runs: from 13 s (13 atoms, 1,152 k-points) to 76 s (52 atoms, 54 k-points, cell with vacuum) on 16 vCPUs, summing to 4.7 min.", "Together these used 7.1 vCPU-hours.", "These runs were for 5 cuts of its faces together."]}}